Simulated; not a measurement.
{"formula": "MnCoP", "space_group": "Pnma", "property": "dilute substitutional solute", "of": {"solute": "Cu"}, "method": {"name": "r²SCAN supercell, relaxed in a fixed cell and corrected for its strain", "program": "dft", "known_error": "In pure non-magnetic metals, plain r²SCAN missed 22 measured heats of solution by 0.13 eV on average and up to 0.5, 32 changes of volume by 0.6 Å³ and up to 3.8, with transition metals' the worst, and 18 bindings with a vacancy by 0.07 eV and up to 0.2, and all three heats at saturation were 0.3 to 0.7 eV too high; no compound was checked; no magnet was checked in this functional."}, "notes": ["One atom of Cu took the place of one of Co or Mn or P in a ferromagnetic supercell of 72 atoms that repeats every 9.5 Å, and the atoms were relaxed in the fixed cell. Each of three unlike sites was calculated.", "The remaining notes are on the crystal's structure and ground state.", "r²SCAN can give a metal moments that are too large, or that the real one lacks, and can choose the wrong order.", "r²SCAN's large moments on Mn made several metals' volumes over 5% too large in our tests."], "values": {"replaces": "Co", "heat_of_solution_from_its_element_eV": 0.43, "chemical_potential_of_the_replaced_atom_for_that_heat_from_its_element_eV": -0.81, "replaces_at_saturation": "Mn", "heat_of_solution_at_saturation_eV": 0.45, "change_of_volume_Å3_per_solute_atom": 3.7}, "structure": {"cell": {"a": 5.926, "b": 3.45, "c": 6.631}, "sites": [["Mn", "4c", 0.0263, 0.25, 0.1683], ["Co", "4c", 0.1413, 0.25, 0.5659], ["P", "4c", 0.269, 0.25, 0.8748]], "relaxed_in": "r²SCAN", "starting_structure": "a measured one from the Crystallography Open Database"}, "ground_state": {"method": "r²SCAN", "program": "dft", "energy_above_hull_meV_per_atom": 0, "magnetic_order": "ferromagnetic"}, "notes_on_the_results": {"notes": ["Its heat of solution on Co is 0.43 eV, counted from fcc Cu (space group Fm-3m). That is for the growth of the host that favours the solute most, with a chemical potential, counted from the element at 0 K, of −0.81 eV for Co, in equilibrium with solid MnP from the Materials Project. The heat would be 0.45 eV on Mn and 1.50 eV on P, in the growth that favours each. So those differences needn't be site preferences. The Cu prefers the site of Co to that of Mn by 0.40 eV where the host is grown poorest in Co, the site of Mn to that of Co by 0.43 eV where it is poorest in Mn, and the site of Mn to that of Co by 0.10 eV where it is poorest in P. At saturation the heat on Mn is 0.45 eV, with chemical potentials, counted from the elements at 0 K, of 0.00 eV for Cu and −0.91 eV for Mn, in equilibrium with elemental Cu and solid CoP from the Materials Project. The higher the heat at saturation, the less dissolves.", "With the Cu on Co, relaxing moves the nearest atoms: 4 P by 0.09 Å outwards; 2 Co by 0.03 Å inwards. The Cu stays on the site, and as nearest neighbours has 4 P at 2.27 to 2.34 Å, 2 Co at 2.54 Å and 4 Mn at 2.68 Å. By the cell's stress and the host's bulk modulus, each atom of Cu would swell the crystal by 3.7 Å³, or 33% of a mean atom's volume. The Cu has next to no moment. It changes the crystal's net moment by −0.54 μB.", "On Mn the Cu would change the volume by +0.8 Å³, has next to no moment, and has 5 P at 2.38 to 2.55 Å, 6 Co at 2.68 to 2.78 Å and 2 Mn at 2.79 Å. On P it would change the volume by +6.8 Å³, has a moment of 0.19 μB along the host's, and has 4 Co at 2.32 to 2.38 Å and 5 Mn at 2.43 to 2.50 Å.", "No site between the atoms was calculated. Each cell was relaxed again after the Cu had been pushed 0.3 Å off its place, so that no symmetry could hold it. That gained no more than 0.02 eV. A lower form may still have been missed. Zero-point motion and the entropy of vibrations are left out."]}, "run_times": {"this_property": ["Choice of a supercell: 2 s on 16 vCPUs (AMD EPYC).", "r²SCAN single point, 12 runs (spin-polarised): from 78 s (12 atoms, 1,152 k-points) to 15 min (72 atoms, 192 k-points) on 16 vCPUs (AMD EPYC), summing to 60 min.", "r²SCAN relaxation in a fixed cell, 9 runs (72 atoms, 24 k-points, spin-polarised): from 3.2 min (4 steps) to 4.7 min (5 steps) on 16 vCPUs (AMD EPYC), summing to 34 min.", "Together these used 25 vCPU-hours.", "Its runs, timed or not, include those on the perfect crystal, but not any shared ones behind its elements' energies and its competing phases."]}}